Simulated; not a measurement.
{"formula": "ZnSnP4O12", "space_group": "C2/c", "property": "relaxed structure and formation energy", "method": {"name": "r²SCAN", "program": "dft", "known_error": "On oxides and halides in our tests, it missed measured formation enthalpies by 0.07 eV per atom and volumes by 1% on average. Its competing phases and elements may have used any of our builds. Put on one zero, their energies agreed within 0.13 meV per atom in nine of ten, but about one magnetic run in fifty ended in another state."}, "notes": ["The values with spin–orbit coupling rest on a further run, with no atom moved. All the others leave it out.", "The hull is built from a list of measured and predicted phases of these elements, in the same method. Most of those were relaxed by a learned potential and then loosely by DFT, which in a few left the potential's cell as it was.", "A label such as P1 counts that element's sites, in the structure's order.", "The gap in r²SCAN is typically 20 to 30% too narrow, by our tests."], "caution": "Some of these results are doubtful; see the notes after them.", "structure": {"cell": {"a": 12.624, "b": 10.388, "c": 8.904, "beta": 126.07}, "sites": [["Zn", "4e", 0, 0.3196, 0.25], ["Sn", "4a", 0, 0, 0], ["P", "8f", 0.2253, 0.4411, 0.9774], ["P", "8f", 0.2308, 0.2496, 0.2253], ["O", "8f", 0.1099, 0.2101, 0.2112], ["O", "8f", 0.1324, 0.45, 0.4121], ["O", "8f", 0.1322, 0.0408, 0.8736], ["O", "8f", 0.1708, 0.3269, 0.0357], ["O", "8f", 0.1622, 0.1813, 0.6084], ["O", "8f", 0.2099, 0.3789, 0.7997]], "relaxed_in": "r²SCAN", "before_relaxation": {"source": "a calculated one from the Alexandria database", "space_group": "C2/c", "cell": {"a": 12.248, "b": 9.932, "c": 10.439, "beta": 122.49}, "sites": [["Zn", "4e", 0, 0.3148, 0.25], ["Sn", "4a", 0, 0, 0], ["P", "8f", 0.2144, 0.4469, 0.9668], ["P", "8f", 0.2258, 0.2596, 0.1944], ["O", "8f", 0.1066, 0.2068, 0.1919], ["O", "8f", 0.1176, 0.4415, 0.4084], ["O", "8f", 0.1458, 0.0257, 0.9171], ["O", "8f", 0.1615, 0.3333, 0.0316], ["O", "8f", 0.1794, 0.1571, 0.6743], ["O", "8f", 0.2004, 0.3688, 0.8209]]}}, "values": {"formation_energy_eV_per_atom": -2.114, "energy_above_hull_meV_per_atom": 64, "cohesive_energy_eV_per_atom": 5.02, "band_gap_eV": 4.11, "gap_is_direct": false, "least_direct_gap_eV": 4.28, "density_g_per_cm3": 3.52, "volume_Å3_per_atom": 13.11, "magnetic_order": "none", "formation_energy_with_spin_orbit_eV_per_atom": -2.112, "band_gap_with_spin_orbit_eV": 4.06, "least_direct_gap_with_spin_orbit_eV": 4.23, "dimensions_of_bonding": 3, "is_polar": false, "nearest_neighbours_Å": {"P–O": 1.48, "Zn–O": 1.97, "Sn–O": 2.52}, "neighbours": {"Zn": "4 O at 1.97 Å [ZnO₄, with angles of 93, 98, 110 and 130°]", "Sn": "8 O at 2.52 to 2.74 Å [2 more O at 3.24 Å]", "P1 and P2": "4 O at 1.48 to 1.61 Å", "O1": "1 P at 1.51 Å, 1 Zn at 1.97 Å (P–O–Zn 127°) and 1 Sn at 2.67 Å", "O2": "1 P at 1.48 Å and 1 Zn at 1.97 Å (P–O–Zn 162°)", "O3": "1 P at 1.49 Å and 2 Sn at 2.54 and 2.74 Å", "O4 and O6": "2 P at 1.60 to 1.61 Å (132 to 133° apart)", "O5": "1 P at 1.48 Å and 1 Sn at 2.52 Å (P–O–Sn 144°)"}, "shortest_distances_of_other_pairs_Å": {"Zn–Sn": 4.0}, "lowest_mixture_of_other_formulas": [{"formula": "ZnP2O6", "space_group": "C2/c", "share_of_atoms": 0.49, "formation_energy_eV_per_atom": -2.219, "structure_is_from": "the Materials Project"}, {"formula": "SnP2O7", "space_group": "P-1", "share_of_atoms": 0.428, "formation_energy_eV_per_atom": -2.238, "structure_is_from": "the Materials Project"}, {"formula": "Sn2P2O7", "space_group": "P-1", "share_of_atoms": 0.064, "formation_energy_eV_per_atom": -2.061, "structure_is_from": "the Materials Project"}, {"formula": "ZnSnP14", "space_group": "Pnma", "share_of_atoms": 0.018, "formation_energy_eV_per_atom": -0.089, "structure_is_from": "the Materials Project"}], "energy_above_that_mixture_meV_per_atom": 64}, "notes_on_the_results": {"notes": ["DFT reaches this structure both by itself and after a learned potential has taken the relaxation's first steps. No distortion of lower symmetry was looked for, except any that an order of spins or orbitals brings, so the crystal may be unstable against one.", "The crystal's relaxation moved far from the starting structure.", "Through its 4 O, Zn shares corners with 2 Sn and 4 P. Through its 8 O, Sn shares edges with 2 Sn, and corners with 2 Zn and 8 P. Through its 4 O, each P shares corners with 1 Zn, 2 Sn and 2 P (P–O–P 132 to 133°).", "The formation energy is relative to hcp Zn, grey Sn, black P (measured enthalpies usually start from red P or else from white P, which lies higher) and O₂ molecules.", "Another structure of this formula, one from the Materials Project in space group C2/c too but with its atoms arranged differently, lies 18 meV per atom above the crystal.", "No moments survive from a start with parallel spins.", "The band gap is indirect, from Γ to the zone-boundary point k = (0.5, 0.5, 0). The least direct gap lies at the zone-boundary point k = (0.5, 0.5, 0). Here k is in the reciprocal axes of the conventional cell."]}, "run_times": {"relaxation_and_ground_state": ["The learned potential PET-MAD, first guess at the structure, which DFT may not use (36 atoms): 20 s on 4 vCPUs (AMD EPYC).", "r²SCAN single point, 2 runs (36 atoms, spin-polarised): 12 s (18 k-points) and 15 s (24 k-points) on 16 vCPUs (AMD EPYC).", "r²SCAN single point (36 atoms, 16 k-points): 19 s on 4 vCPUs (AMD EPYC).", "r²SCAN relaxation, 4 runs (36 atoms): from 15 s (16 k-points, 7 steps) to 22 s (105 k-points, 2 steps) on 16 vCPUs (AMD EPYC), summing to 73 s.", "r²SCAN single point with band energies, 2 runs (36 atoms, 24 k-points): 15 s (bands at 28 k-points) and 22 s (bands at 66 k-points) on 16 vCPUs (AMD EPYC).", "r²SCAN+SOC single point with band energies (36 atoms, 16 k-points, bands at 11 k-points): 22 s on 16 vCPUs (AMD EPYC).", "Together these used 45 vCPU-minutes."]}}